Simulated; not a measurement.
{"formula": "SrCaGa4", "space_group": "Immm", "property": "Bader charges", "method": {"name": "r²SCAN, with Bader's analysis of the density", "program": "our DFT code", "known_error": "In our tests on over 100 crystals, our DFT code's and VASP's mean charges of an element differed by 0.01 e in the median, and by about 0.3 e at most, in perchlorates, where our DFT code's match a calculation with all the electrons."}, "notes": ["A Bader charge is not an oxidation state: in a salt it's usually smaller, and in an alloy it also counts how the atoms share the space.", "Our own script averages the atoms' charges, and gives any maximum of the density on a bond between two like atoms of a non-metal or metalloid to those atoms.", "Electrons between the atoms, as in an electride, count as an atom's unless the density has a maximum there."], "structure": {"cell": {"a": 4.273, "b": 7.413, "c": 9.224}, "sites": [["Sr", "2a", 0, 0, 0], ["Ca", "2c", 0.5, 0.5, 0], ["Ga", "8l", 0, 0.3338, 0.2488]], "relaxed_in": "r²SCAN", "starting_structure": "a calculated one from the Alexandria database"}, "values": {"mean_charges_e": {"Sr": 1.37, "Ca": 1.42, "Ga": -0.7}, "mean_basin_volumes_Å3": {"Sr": 20.1, "Ca": 15.9, "Ga": 27.5}}, "ground_state": {"method": "r²SCAN", "program": "our DFT code", "energy_above_hull_meV_per_atom": 21, "magnetic_order": "none"}, "run_times": {"this_property": ["Our DFT code, r²SCAN single point with Bader charges (6 atoms, 720 k-points): 18 s on 4 vCPUs (AMD EPYC)."]}}